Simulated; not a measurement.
{"formula": "C6H10N2O2", "space_group": "P-1", "property": "effective masses", "method": {"name": "r²SCAN+rVV10 without spin–orbit coupling or phonons, as the bare bands' conductivity masses, averaged over each edge's carriers at 300 K", "program": "The DFT code and BoltzTraP2 26.3.1"}, "notes": ["A carrier's mass is the harmonic mean over directions.", "The distance to the next band is the least at one k-point, among the states within 0.1 eV of the edge.", "Coordinates of k are in the reciprocal axes of the conventional cell.", "The remaining notes are on the crystal's structure and ground state.", "In a crystal of molecules, the gap in r²SCAN+rVV10 was typically 35 to 45% narrower than by G₀W₀ in our tests."], "caution": "The crystal's structure or ground state is in some doubt; see the notes after the results.", "values": {"electron_mass_mₑ": 4.0, "electron_masses_by_direction_mₑ": {"at 8° from [01−1]": 1.9, "at 13° from [011]": 5.8, "at 12° from the normal to the bc plane": 17}, "electron_density_of_states_mass_mₑ": 6.7, "effective_density_of_conduction_states_at_300_K_per_cm3": 4.4e+20, "conduction_bottom_at": "near k = (−0.17, 0.48, 0.08)", "distance_to_the_next_conduction_band_eV": 0.12, "hole_mass_mₑ": 3.2, "hole_masses_by_direction_mₑ": {"at 11° from [1−1−1]": 1.5, "at 21° from [111]": 4.3, "at 13° from [01−1]": 35}, "hole_density_of_states_mass_mₑ": 6.2, "effective_density_of_valence_states_at_300_K_per_cm3": 3.9e+20, "valence_top_at": "near k = (0.49, 0.27, 0.27)", "distance_to_the_next_valence_band_eV": 0.16}, "structure": {"cell": {"a": 6.287, "b": 6.438, "c": 8.113, "alpha": 80.55, "beta": 78.62, "gamma": 89.25}, "sites": [["C", "2i", 0.0195, 0.2358, 0.2026], ["C", "2i", 0.0594, 0.1246, 0.6633], ["C", "2i", 0.1572, 0.9361, 0.7554], ["C", "2i", 0.2298, 0.1158, 0.2158], ["C", "2i", 0.3031, 0.751, 0.3577], ["C", "2i", 0.3929, 0.6557, 0.1983], ["H", "2i", 0.0073, 0.6573, 0.7043], ["H", "2i", 0.0275, 0.329, 0.0769], ["H", "2i", 0.2148, 0.6234, 0.4509], ["H", "2i", 0.1969, 0.9806, 0.8707], ["H", "2i", 0.3201, 0.0871, 0.0916], ["H", "2i", 0.3092, 0.8935, 0.6787], ["H", "2i", 0.3379, 0.1972, 0.2753], ["H", "2i", 0.3228, 0.4098, 0.7201], ["H", "2i", 0.3551, 0.5137, 0.9043], ["H", "2i", 0.4352, 0.8074, 0.4096], ["O", "2i", 0.1554, 0.2903, 0.5894], ["O", "2i", 0.2848, 0.6593, 0.0862], ["N", "2i", 0.1542, 0.9156, 0.3231], ["N", "2i", 0.4152, 0.436, 0.8049]], "relaxed_in": "r²SCAN+rVV10", "starting_structure": "a measured one from the Crystallography Open Database"}, "ground_state": {"method": "r²SCAN+rVV10", "program": "dft", "energy_above_hull_meV_per_atom": 115, "magnetic_order": "none"}, "notes_on_the_results": {"notes": ["The remaining notes are on the crystal's structure and ground state.", "Its volume ends 5% smaller than in the measured structure from which it began. The calculation leaves out thermal and zero-point expansion.", "Learned potentials relaxed some other structures of this formula and put them higher, and DFT didn't calculate them, so one may still be lower."], "on_the_method": {"known_error": "We have no test on crystals of molecules or on bands as narrow as its electrons' and holes', whose masses depend strongly on the functional, and whose real carriers often hop as small polarons."}}, "run_times": {"this_property": ["r²SCAN+rVV10 single point with band energies, 6 runs (40 atoms, 32 k-points): from 7 s (bands at 2 k-points) to 17 s (bands at 320 k-points) on 16 vCPUs (AMD EPYC), summing to 85 s.", "BoltzTraP2, band interpolation and Boltzmann transport (40 atoms, 5 bands, 605 irreducible k-points): 11 s on 4 vCPUs (AMD EPYC).", "Together these used 23 vCPU-minutes."]}}